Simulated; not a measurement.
{"formula": "Sc3CoRu2Sn3", "space_group": "P-62m", "property": "orbital make-up of the electronic states", "method": {"name": "r²SCAN, with Löwdin's projections of the states", "program": "our DFT code", "known_error": "In our tests on 61 crystals, our DFT code and VASP agreed within 0.05 eV on a centre and 1 point on a share nine times in ten, but another choice of orbitals often changes a share by 10 to 60% of itself, and typically moves a centre by 0.1 eV, or by 0.3 for an early metal's d and 0.7 for a metal's p."}, "notes": ["Our DFT code projects the states on free atoms' orbitals, made orthogonal by Löwdin's method, and our own script averages over energy, so counts and shares are approximate.", "A shell's centre is the mean energy of the middle 80% of its filled states, over all its element's atoms, and its marks are the means around their 10% and 90% points. Its count includes its share of the bonds, so a formally empty shell has one too.", "Energies are from the Fermi level, and states are counted down to −12 eV, or −17 for Sc 3d, Sn 5s and Sn 5p. A shell may have gaps between its marks, so its centre is a mean and needn't be a level. Weight in a distant band can pull a mark far out, and the centre too.", "Densities of states are of both spins, and are converged to about 5%, except beside narrow peaks and in dips. Those at the Fermi level are averaged over about 0.1 eV, so beside a steep edge they take in its tail.", "The rest of the states lies in shells that aren't named, such as most elements' outer s, or in no orbital, as between the atoms. Most metals' empty p shells aren't projected on, so their neighbours' counts and shares take in part of that weight.", "The d shell of Sc is wide enough to take in part of the neighbours' states, so its weight in the filled states and at the Fermi level can be too high.", "These states are calculated without spin–orbit coupling, which would split Sn 5p.", "The remaining notes are on the crystal's structure and ground state.", "r²SCAN puts the magnetic metals Cr, Fe and Co too low in energy beside many of their compounds, so one that has been made can seem unstable, most of all where that element is among its competing phases.", "r²SCAN can give a metal moments that are too large, or that the real one lacks, and can choose the wrong order."], "values": {"filled_shells": {"Sc 3d": {"electrons_per_atom": 1.8, "centre_eV": -1.94, "lower_mark_eV": -5.2, "upper_mark_eV": -0.4}, "Co 3d": {"electrons_per_atom": 8.0, "centre_eV": -1.77, "lower_mark_eV": -3.4, "upper_mark_eV": -0.7}, "Ru 4d": {"electrons_per_atom": 7.6, "centre_eV": -1.82, "lower_mark_eV": -3.3, "upper_mark_eV": -0.8}, "Sn 5s": {"electrons_per_atom": 1.4, "centre_eV": -7.91, "lower_mark_eV": -9.7, "upper_mark_eV": -3.8}, "Sn 5p": {"electrons_per_atom": 2.9, "centre_eV": -3.15, "lower_mark_eV": -5.9, "upper_mark_eV": -0.7}}, "states_at_the_fermi_level_per_eV_per_atom": 0.6, "mean_states_per_eV_per_atom_in_ranges_from_the_fermi_level": {"−1.5 to 0 eV": 1.08, "−0.3 to 0 eV": 0.54, "0 to 0.3 eV": 0.66, "0 to 1.5 eV": 0.43}, "shares_at_the_fermi_level_percent": {"Sc 3d": 33, "Ru 4d": 26, "Sn 5p": 19, "Co 3d": 10, "Sn 5s": 1, "the rest": 11}, "states_at_the_fermi_level_per_eV_per_atom_of_its_element": {"Sc 3d": 0.59, "Co 3d": 0.55, "Ru 4d": 0.69, "Sn 5s": 0.016, "Sn 5p": 0.34}}, "structure": {"cell": {"a": 7.478, "c": 3.363}, "sites": [["Sc", "3f", 0.3932, 0, 0], ["Co", "1a", 0, 0, 0], ["Ru", "2d", "1/3", "2/3", 0.5], ["Sn", "3g", 0.7309, 0, 0.5]], "relaxed_in": "r²SCAN", "starting_structure": "a calculated one from the Alexandria database"}, "ground_state": {"method": "r²SCAN", "program": "our DFT code", "energy_above_hull_meV_per_atom": 70, "magnetic_order": "ferromagnetic"}, "notes_on_the_results": {"notes": ["Within 1.5 eV of the Fermi level the density of states, per eV and atom and averaged over about 0.1 eV, is highest (1.74) at −1.05 eV. It stays above half of that from −2.93 to −0.83 eV, which reaches beyond those 1.5 eV. Within 1.5 eV of the Fermi level it is lowest (0.18) at +0.80 eV."]}, "run_times": {"this_property": ["Our DFT code, r²SCAN single point with density of states (9 atoms, 396 k-points, 2,000-point k-mesh for the density of states, spin-polarised): 57 s on 16 vCPUs (AMD EPYC)."]}}